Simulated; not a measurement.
{"formula": "AuAl5Te8", "space_group": "P-42m", "property": "electronic permittivity and Born charges", "method": {"name": "HSE06 perturbation theory, with the ions held, on the structure from r²SCAN+rVV10", "program": "dft", "known_error": "In our tests of HSE06 on 19 crystals without moments, the electronic permittivity was typically 2% from the measured one, and at worst 35% too low."}, "notes": ["The indices and the reflectance, at normal incidence, hold well below the gap and above the vibrations, and the polarisability is by Clausius and Mossotti's relation. A single permittivity is a mean over directions, and the single index and the reflectance follow from the mean electronic permittivity. The principal indices are listed lowest first, and the birefringence is their spread.", "Tensors have x along a and y in the plane of a and b, and a Born tensor is that of the atom at its site's listed position, with a row for each direction of the field. An element's sites are numbered in the structure's order.", "The structure's stability wasn't tested in HSE06.", "The values leave out spin–orbit coupling.", "The remaining notes are on the crystal's structure and ground state.", "Without spin–orbit coupling, a narrow gap in r²SCAN+rVV10 of a compound of Sb, Te, Hg or Tl can be too wide as well as too narrow."], "caution": "Some of these results are doubtful; see the notes after them.", "values": {"electronic_permittivity": 7.74, "refractive_index": 2.78, "principal_refractive_indices": [2.766, 2.766, 2.815], "birefringence": 0.049, "reflectance_below_the_gap": 0.222, "electronic_polarisability_Å3_per_formula_unit": 71.1, "electronic_permittivity_tensor": [[7.65, 0, 0], [0, 7.65, 0], [0, 0, 7.93]], "born_charges_e": [{"site": "Au", "mean": 1.1, "tensor": [[1.04, 0, 0], [0, 1.04, 0], [0, 0, 1.21]]}, {"site": "Al1", "mean": 2.42, "tensor": [[2.17, 0, 0], [0, 2.17, 0], [0, 0, 2.93]]}, {"site": "Al2", "mean": 2.49, "tensor": [[2.64, -0.47, 0], [0.6, 2.62, 0], [0, 0, 2.21]]}, {"site": "Te1", "mean": -1.81, "tensor": [[-1.77, 0.53, -0.34], [0.53, -1.77, -0.34], [-0.35, -0.35, -1.87]]}, {"site": "Te2", "mean": -1.56, "tensor": [[-1.66, 0.69, 0.37], [0.69, -1.66, 0.37], [-0.02, -0.02, -1.37]]}]}, "structure": {"cell": {"a": 5.936, "c": 12.207}, "sites": [["Au", "1a", 0, 0, 0], ["Al", "1b", 0.5, 0.5, 0.5], ["Al", "4m", 0, 0.5, 0.2493], ["Te", "4n", 0.2324, 0.2324, 0.3861], ["Te", "4n", 0.2703, 0.2703, 0.8759]], "relaxed_in": "r²SCAN+rVV10", "starting_structure": "a guess, made by putting other elements into a structure that a learned potential had relaxed, and scaling its cell"}, "ground_state": {"method": "r²SCAN+rVV10", "program": "dft", "energy_above_hull_meV_per_atom": 17, "magnetic_order": "none"}, "notes_on_the_results": {"notes": ["Those differ slightly, which adds to the error of any difference between the runs, and can by itself fail a check.", "The field's first k-mesh was too coarse, so HSE06's response is from a finer one.", "Where the gap without exact exchange is narrow or closed, as it is here, HSE06's electronic permittivity can be far off."]}, "run_times": {"this_property": ["HSE06 single point (14 atoms, 18 k-points): 36 s on 16 vCPUs (Intel Xeon).", "HSE06 DFPT permittivity and Born charges with their ground state (14 atoms, 18 k-points): 11 min on 32 vCPUs (Intel Xeon).", "r²SCAN DFPT permittivity and Born charges with their ground state (14 atoms, 18 k-points): 90 s on 16 vCPUs (Intel Xeon).", "r²SCAN DFPT permittivity and Born charges with their ground state (14 atoms, 64 k-points, further k-points of its own for the field's response): 43 s on 16 vCPUs (AMD EPYC).", "HSE06 DFPT permittivity and Born charges with their ground state (14 atoms, 72 k-points, further k-points of its own for the field's response): 8.8 min on 32 vCPUs (Intel Xeon).", "Together these used 11 vCPU-hours."]}}